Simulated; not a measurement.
{"formula": "TiV5C3", "space_group": "C2/m", "property": "plasma frequency and Fermi velocity", "method": {"name": "r²SCAN", "program": "The DFT code and BoltzTraP2 26.3.1", "known_error": "In our tests on 28 metals, its plasma frequencies missed the measured ones by 13% in the median and were mostly too high, most of all in the magnets Fe and FeSn, at 1.7 and 2.6 times the measured."}, "notes": ["BoltzTraP2 interpolated the bands from 2220 irreducible k-points. The sums over the Fermi surface are at 300 K, without spin–orbit coupling. The plasma frequency is Drude's, unscreened. All electrons are taken to have one mean free path λ, which isn't calculated. Correlations that make electrons heavier are left out."], "values": {"plasma_frequency_eV": 3.2, "rms_fermi_velocity_1e5_m_per_s": 2.83, "resistivity_times_mean_free_path_1e-16_ohm_m2": 14.3, "lowest_plasma_frequency_eV": 2.75, "highest_plasma_frequency_eV": 3.56, "resistivity_times_mean_free_path_along_best_axis_1e-16_ohm_m2": 11.8, "resistivity_times_mean_free_path_along_worst_axis_1e-16_ohm_m2": 18.3}, "structure": {"cell": {"a": 9.088, "b": 6.664, "c": 7.435, "beta": 115.01}, "sites": [["Ti", "4i", 0.1032, 0, 0.3051], ["V", "4g", 0, 0.2979, 0], ["V", "4i", 0.2347, 0, 0.0299], ["V", "4i", 0.4305, 0, 0.6346], ["V", "8j", 0.1633, 0.2024, 0.6719], ["C", "2a", 0, 0, 0], ["C", "2c", 0, 0, 0.5], ["C", "4i", 0.333, 0, 0.8337], ["C", "4i", 0.3403, 0, 0.3336]], "relaxed_in": "r²SCAN", "starting_structure": "a calculated one from the Alexandria database"}, "ground_state": {"method": "r²SCAN", "program": "dft", "energy_above_hull_meV_per_atom": 66, "magnetic_order": "none"}, "notes_on_the_results": {"notes": ["The plasma frequency is 3.56 eV at 20° from the normal to the bc plane, 3.24 along b and 2.75 at 20° from c, with a root mean square of 3.20. On their own k-mesh, these sums have 0.55 states per eV and atom at the Fermi level.", "The resistivity times λ is 11.8 × 10⁻¹⁶ Ω m² at 19° from the normal to the bc plane, 14.1 along b and 18.3 at 19° from c, with a harmonic mean of 14.3."]}, "run_times": {"this_property": ["r²SCAN single point with band energies, 8 runs (18 atoms, 245 k-points): from 14 s (bands at 114 k-points) to 57 s (bands at 1,110 k-points) on 16 vCPUs (AMD EPYC), summing to 4.5 min.", "BoltzTraP2, band interpolation and Boltzmann transport, 4 runs (18 atoms, 10 bands): from 3 s (114 irreducible k-points) to 25 s (2,220 irreducible k-points) on 4 vCPUs (AMD EPYC), summing to 37 s.", "Together these used 75 vCPU-minutes."]}}